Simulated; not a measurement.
{"material": "amorphous Ta₄₂Te₅₈ oxide", "nominal_atomic_percent": {"O": 68.85, "Ta": 13.08, "Te": 18.07}, "how_its_cells_were_made": "The learned potential PET-MAD-S 1.6 cooled 6 melts of about 100 atoms (starting temperature 3600 to 4400 K) at 78 to 96 K/ps, with its pressure corrected to DFT's, to 45% of their starting temperature, and then to 300 K in a few ps. VASP, in r²SCAN+rVV10 without spin, then relaxed each glass's atoms and volume at 0 K. Springs kept the hot anions from pairing. So fast a quench leaves more disorder than a real glass has, and the composition may really crystallise or unmix.", "cell": "Number 2 of 6. One cell's values scatter about the glass's.", "atoms_in_the_cell": {"O": 66, "Ta": 12, "Te": 18}, "structure": {"method": "A learned potential's quench, last relaxed in r²SCAN+rVV10 by our DFT code.", "cubic_cell_side_angstrom": 11.308, "positions_angstrom": {"O": [[3.82, 6.14, 9.74], [5.77, 10.93, 7.84], [9.2, 10.61, 5.12], [11.14, 2.72, 10.69], [11.18, 8.61, 0.58], [11.05, 11.07, 7.05], [1.02, 6.44, 4.79], [9.99, 4.86, 5.32], [7.94, 9.19, 9.34], [0.48, 3.67, 7.28], [2.06, 7.82, 10.69], [3.13, 10.58, 7.11], [1.65, 2.4, 1.42], [8.62, 2.09, 11.26], [5.37, 2.2, 2.38], [9.79, 5.27, 8.08], [2.89, 3.74, 9.13], [2.93, 1.27, 3.52], [8.22, 2.1, 3.27], [3.92, 0.81, 0.89], [2.08, 10.46, 4.72], [3.07, 3.64, 6.06], [8.27, 7.64, 0.04], [5.7, 10.71, 4.81], [5.84, 10.48, 1.73], [3.23, 9.28, 1.04], [3.91, 3.72, 0.47], [0.79, 0.15, 11.12], [8.98, 5.0, 10.85], [1.64, 8.51, 2.95], [3.87, 8.89, 8.93], [5.94, 6.07, 5.67], [7.02, 8.87, 6.76], [9.61, 10.51, 0.1], [10.47, 9.62, 8.99], [7.77, 0.63, 9.27], [3.07, 6.07, 6.61], [5.52, 5.01, 2.55], [0.97, 8.46, 7.1], [7.77, 5.19, 3.85], [3.61, 6.38, 4.12], [7.91, 4.08, 6.5], [7.43, 3.66, 1.6], [6.17, 5.34, 10.79], [10.13, 4.15, 2.38], [6.02, 7.3, 1.34], [11.2, 9.1, 4.83], [9.94, 1.93, 5.96], [10.3, 1.13, 1.92], [9.27, 2.75, 8.53], [1.72, 1.44, 6.09], [5.35, 4.39, 8.18], [4.11, 1.83, 7.63], [0.57, 6.17, 1.96], [1.42, 1.42, 8.7], [0.92, 4.12, 4.17], [5.41, 10.6, 10.44], [5.45, 2.51, 9.88], [10.44, 7.2, 9.78], [4.84, 8.53, 3.34], [3.31, 3.97, 3.37], [4.47, 8.29, 6.06], [7.56, 8.38, 4.15], [9.55, 9.71, 2.47], [9.9, 7.06, 3.74], [3.25, 6.62, 1.31]], "Ta": [[2.52, 4.97, 4.87], [10.95, 5.4, 3.6], [2.15, 2.8, 7.64], [4.64, 6.62, 2.55], [9.39, 8.89, 4.05], [9.89, 3.64, 6.91], [4.52, 4.37, 10.19], [1.43, 7.68, 1.31], [9.53, 8.74, 10.48], [9.16, 2.66, 1.76], [3.39, 2.53, 2.21], [6.0, 9.0, 5.12]], "Te": [[4.09, 10.83, 8.79], [3.94, 7.85, 10.62], [4.09, 10.17, 2.45], [7.42, 6.04, 0.75], [5.82, 2.58, 8.0], [7.98, 5.76, 5.59], [7.67, 10.39, 7.9], [11.04, 10.73, 1.39], [1.65, 8.4, 5.05], [6.58, 3.42, 3.31], [5.78, 0.61, 0.42], [1.53, 1.91, 10.82], [10.78, 0.38, 5.28], [3.21, 0.51, 5.41], [10.5, 5.32, 9.84], [4.74, 6.69, 7.08], [0.84, 9.95, 8.19], [9.52, 1.34, 9.79]]}}, "density": {"method": "The volume that VASP's r²SCAN+rVV10 gave after the learned potential's quench.", "known_error": "It was 4% from the measured density (root mean square) in 45 oxide glasses and dense films.", "g_per_cm3": 6.34}, "thermal_conductivity": {"method": "Calculated by the harmonic theory of Allen and Feldman, in r²SCAN+rVV10 without spin, by our plane-wave PAW DFT code. That relaxed the cell's atoms again at its volume, to 0.003 eV/Å, and found its force constants by perturbation theory, at 500 eV and Γ. They were interpolated to 4×4×4 wavevectors, with the long-ranged forces of the Born charges. A mode's diffusivity sums its couplings to the others by the heat flux, and we gave that sum's delta function a Gaussian's standard deviation of 1 meV, which is four spacings of the lower half of the modes. The modes have Bose–Einstein statistics, and the structure is frozen at every temperature. Anharmonicity, the long free paths of sound waves, any electrons' heat and a film's interfaces are left out.", "known_error": "It usually reads low, and it failed its check on films. For about 55 bulk oxide glasses at room temperature, it gave a median 0.8 of the measured value, and 0.65 to 1.1 for eight in ten. About a quarter of those were measured as diffusivities, which we multiplied by our own heat capacities. For 19 oxide and nitride films the median was 0.8 too, but that range was 0.5 to 1.6, and it predicted the changes between one laboratory's films no better than assuming none. In–Zn and In–Ga–Zn oxides read 0.45 to 0.75, and no oxide of Hf or Zr could be checked. Other temperatures are nearly unchecked, and the cold values can be much lower still, as Si₃N₄'s was at 100 K.", "at_300_k_w_per_m_k": 0.605, "along_x_y_and_z_at_300_k_w_per_m_k": [0.572, 0.625, 0.618], "by_temperature_w_per_m_k": {"100 K": 0.341, "150 K": 0.445, "200 K": 0.517, "250 K": 0.568, "300 K": 0.605, "400 K": 0.652, "500 K": 0.68, "600 K": 0.696}}, "dielectric_response": {"method": "Perturbation theory in r²SCAN+rVV10 by our DFT code, on a shifted 2×2×2 mesh, with the ions' part from the harmonic modes at Γ. One soft mode can dominate that part in a cell.", "known_error": "These weren't themselves checked against measurements. In 356 oxide cells both constants were a median 2% above those of a method in VASP, whose static constant erred by about 25% against measured oxides. That one was 1.6 to 1.8 times too high for five of nine films with much La or Zr, and only 0.4 to 0.6 of the four highest measured constants, those of Nb₂O₅, SrTa₂O₆, LaLuO₃ and a bismuth borate.", "electronic_dielectric_constant": 4.52, "static_dielectric_constant": 23.5, "mean_born_charges_e": {"O": -2.43, "Ta": 6.47, "Te": 4.6}}, "run_times": ["r²SCAN+rVV10 relaxation, perturbation theory with a field and Allen–Feldman sums in our DFT code (96 atoms): 538 s on 16 vCPUs (AMD EPYC)."]}